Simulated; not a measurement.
{"film": "amorphous In–Ga–Zn oxide (In:Ga:Zn = 2:3:1)", "defect": "one added H", "method": "Plane-wave PAW DFT in VASP 6.6.1, with the potentials In_d, Ga_d_GW, Zn, O and H, at 450 eV, in a periodic amorphous cell of about 72 metal atoms, made self-consistent at the one k-point (¼, ¼, ¼). Each run begins with a rough one in PBEsol, which in a charged cell gives a BRMIX warning, as it starts from neutral atoms. Every run is a single point at a structure that r²SCAN relaxed in our DFT code, in a cell that a learned potential had quenched. A defect's structure is a minimum from a search about one site. It needn't be the lowest there, nor its charge the stable one. The cell has one defect for about 100 O, and a uniform background cancels any charge. Its O are matched to the perfect film's by the least movement, which also names any vacant site, and a distance from the defect is from the nearest of that site and its H. r²SCAN and LAK are meta-GGAs, and HSE06 is a screened hybrid. A shift is a core electron's binding energy, as XPS sees it, less its element's mean in the perfect cell. An initial-state shift has no hole, and is that of the depth of r²SCAN's 1s level, for the metals too. A shift with the hole comes from the cost in total energy of taking an electron from one atom's O 1s, In 3d, Ga 2p or Zn 2p shell and out of the cell, while the valence electrons relax, without spin, and the atoms and the other core electrons are held. That cost less the 1s level's depth is set against its mean over eight O, or two atoms of that metal, drawn at random from the perfect cell, and the difference is added to the initial-state shift. A defect's cell is aligned with the perfect one on the levels of the half of the atoms that lie furthest from the defect. The atoms described are any hydroxyl's O, the nearest metal to any H on metal and, where electrons are trapped, the nearby metal or pair of metals whose spheres gain most s electrons in r²SCAN. Beside an H, those must also match the metals that hold the electrons in our DFT code. If that leaves no O or no metal, the most changed one is added, which is that within 4 Å whose 1s level the defect moves most, up or down. In, Ga and Zn count as bonded to O within 2.65, 2.35 and 2.5 Å, and to H within 2.45, 2.2 and 2.25, and H to O within 1.3.", "film's_making": "The film is modelled by 8 cubic, periodic and stoichiometric cells of 174 atoms, with no surface and no hydrogen of their own. A learned potential cooled each from a melt, at 10 K/ps from 1,900 to 700 K, at no pressure. r²SCAN relaxed the cells to zero pressure, though a cube keeps a shear stress of about 1 GPa, and aged them: it put a vacancy (neutral, and +2) or a proton at each O, or a hydride beside each metal atom, relaxed, undid that and relaxed again, and kept any form that was over 0.04 eV lower with no O–O or metal–metal bond. A wider search can still find lower ones. A sputtered or ALD film isn't made so, and its structure may differ.", "known_errors": "An initial-state shift can have the wrong sign beside a defect: in our first 450 or so defects, r²SCAN's hole added 0.4 to 1.0 eV at a hydroxyl, and took 0.3 to 1.0 eV from a metal with trapped electrons, 0.2 ± 0.1 from a hydride's metal and 0.1 ± 0.2 from an O beside a vacancy. Beside a charged defect that was alone, with no free carriers, the shifts would be roughly 0.2 eV higher for each positive charge and lower for each negative one, which can be 100% of them, and that isn't added. The few drawn atoms leave the zero of the shifts with a hole unsure by about 0.04 eV, or 8% of a shift of 0.5 eV. In five defects' cells, a cutoff of 600 eV or four k-points moved r²SCAN's shifts by at most 0.01 eV, or 2% of their mean size. Between gases, such shifts were within about 5% of those of PySCF with all electrons, though each metal had only two or three gases. No larger cell was tried, and no second code has repeated a film.", "lab_check": "Against hydroxyls' measured O 1s shifts in eight crystalline hydroxides and oxyhydroxides, r²SCAN's were 14% (0.16 eV) off on average, mostly too small, which passes our bar of 25%. LAK's and HSE06's were 12% off. In amorphous InGaZnO₄, ZnGa₂O₄ and ZnAl₂O₄, seven separations of O 1s from a metal's line, less the same in that metal's own oxide, were 92% (0.23 eV) off in r²SCAN, which misses that bar, though the sources themselves scatter by 0.1 to 0.3 eV. The shifts of metal–metal bonds in GaSe and InSe had the right sign and were 33% too small, but are too few for a test. No shift at a vacancy or a hydride was checked.", "series": "XPS shifts: added H atoms in amorphous In–Ga–Zn oxide (In:Ga:Zn = 2:3:1)", "cell": {"name": "cell 8, site 164", "atoms_with_no_defect": "In24 Ga36 Zn12 O102", "side_Å": 12.92, "film's_density_g/cm³": 5.81}, "charge": "+1", "hydrogen_is": "a hydroxyl", "atoms_within_4_Å_of_the_defect_or_described_below,_by_their_numbers_in_this_cell,_xyz_in_Å": "H 174: 0.00 0.00 0.00; O 115: -0.33 0.71 -0.65; O 91: 0.63 -1.02 0.89; Ga 40: -0.79 -0.23 -2.19; In 17: 0.72 2.49 -0.25; In 7: -0.06 -0.30 2.67; O 89: 1.84 1.65 1.36; In 3: 2.67 -0.30 1.08; O 164: 0.24 -1.68 -2.35; In 13: 0.94 -2.72 -0.53; O 116: -3.14 0.55 0.15; O 138: -2.41 -1.05 -2.13; O 142: -1.16 3.13 0.62; O 121: 2.92 -1.86 -0.26; O 87: -0.04 1.03 -3.35; O 130: 2.72 -0.11 -2.33; Ga 57: -2.78 2.34 0.45; O 163: -2.09 -0.80 2.99; O 122: -0.28 1.65 3.34; O 107: 2.77 2.59 -1.16", "atoms": [{"line": "O 1s of atom 115", "is": "a hydroxyl's O", "neighbours_(and_how_many_O_each_metal_has)": "Ga at 1.86 Å (4 O), In at 2.11 Å (6 O); H at 1.023 Å", "from_the_defect_Å": 1.02, "in_the_perfect_film": "Ga at 1.85 Å (4 O), Ga at 2.00 Å (5 O), In at 2.10 Å (6 O)", "moved_from_there_Å": 0.92, "initial-state_shift_in_r²SCAN_eV": 0.37, "of_which_the_change_from_the_perfect_film_eV": 0.39, "shift_with_the_hole_eV": {"r²SCAN": 0.88, "LAK": 1.0, "HSE06": 0.89}}, {"line": "In 3d of atom 7", "is": "the most changed metal within 4 Å", "neighbours": "O at 2.05, 2.07, 2.09 and 2.11 Å; nearest metal Zn at 2.83 Å", "from_the_defect_Å": 2.69, "in_the_perfect_film": "O at 2.01, 2.06, 2.08, 2.16 and 2.58 Å; nearest metal Zn at 2.79 Å", "moved_from_there_Å": 0.4, "initial-state_shift_in_r²SCAN_eV": 0.11, "of_which_the_change_from_the_perfect_film_eV": 0.16, "shift_with_the_hole_eV": {"r²SCAN": 0.06, "LAK": 0.08, "HSE06": 0.07}}], "other_atoms_within_4_Å": {"columns": "the atom (and its neighbours), its distance from the defect in Å, its initial-state shift in r²SCAN, and the change in that from the perfect film, in eV", "rows": ["O 91 (In3) 1.49 0.09 0.00", "Ga 40 (4 O) 2.34 -0.10 0.00", "In 17 (6 O) 2.61 0.08 -0.09", "O 89 (In2Ga) 2.82 0.15 0.00", "In 3 (5 O) 2.89 0.21 0.06", "O 164 (In2Ga) 2.90 -0.64 0.05", "In 13 (6 O) 2.92 -0.12 0.12", "O 116 (InGa2, was InGa2Zn) 3.19 0.16 0.20", "O 138 (Ga2Zn) 3.38 0.05 0.09", "O 142 (InGa2, was In2Ga2) 3.39 0.13 0.15", "O 121 (In2GaZn) 3.47 -0.28 0.11", "O 87 (Ga3) 3.51 0.75 0.19", "O 130 (Ga3) 3.58 0.35 0.12", "Ga 57 (4 O, was 5 O) 3.66 0.20 0.08", "O 163 (In2GaZn) 3.73 -0.08 0.09", "O 122 (In3) 3.73 -0.30 0.24", "O 107 (InGaZn2, was InGaZn) 3.96 0.16 -0.10"]}, "initial-state_shifts_in_r²SCAN_of_the_cell's_101_O_other_than_a_hydroxyl's": {"mean_change_from_the_perfect_film_of_the_12_within_4_Å_eV": 0.09, "greatest_eV": {"here": 0.99, "at_the_same_sites_in_the_perfect_film": 0.98}, "number_over_+0.8_eV": {"here": 1, "at_the_same_sites_in_the_perfect_film": 3}}, "rough_addition_to_the_shifts_beside_the_defect_if_it_were_alone,_with_no_background_or_free_carriers,_as_a_point_charge_in_the_film's_calculated_static_permittivity_eV": 0.2, "mean_seconds_for_one_hole_on_16_vCPUs,_with_the_last_two_starting_from_r²SCAN's_orbitals": {"the start in PBEsol": 241, "r²SCAN": 384, "LAK": 517, "HSE06": 2625}, "run_times": ["r²SCAN ground state, with core levels and field gradients, in VASP, 2 runs (174 to 175 atoms): 663 to 685 s each on 16 vCPUs (Intel Xeon).", "single points with a core hole in r²SCAN, then LAK, then HSE06, in VASP, 2 runs (175 atoms): 2,630 to 4,906 s each on 16 vCPUs (AMD EPYC, Intel Xeon).", "LAK ground state, with core levels and field gradients, in VASP (175 atoms): 814 s on 16 vCPUs (AMD EPYC).", "HSE06 ground state, with core levels and field gradients, in VASP (175 atoms): 3,865 s on 16 vCPUs (AMD EPYC)."]}